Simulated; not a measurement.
{"formula": "Ca5Au2Ge2", "space_group": "Cmce", "property": "orbital make-up of the electronic states", "method": {"name": "r²SCAN, with Löwdin's projections of the states", "program": "our DFT code", "known_error": "In our tests on 61 crystals, our DFT code and VASP agreed within 0.05 eV on a centre and 1 point on a share nine times in ten, but another choice of orbitals often changes a share by 10 to 60% of itself, and typically moves a centre by 0.1 eV, or by 0.3 for an early metal's d and 0.7 for a metal's p."}, "notes": ["Our DFT code projects the states on free atoms' orbitals, made orthogonal by Löwdin's method, and our own script averages over energy, so counts and shares are approximate.", "A shell's centre is the mean energy of the middle 80% of its filled states, over all its element's atoms, and its marks are the means around their 10% and 90% points. Its count includes its share of the bonds, so a formally empty shell has one too.", "Energies are from the Fermi level, and states are counted down to −12 eV, or −17 for Ge 4s and Ge 4p. A shell may have gaps between its marks, so its centre is a mean and needn't be a level. Weight in a distant band can pull a mark far out, and the centre too.", "Densities of states are of both spins, and are converged to about 5%, except beside narrow peaks and in dips. Those at the Fermi level are averaged over about 0.1 eV, so beside a steep edge they take in its tail.", "The rest of the states lies in shells that aren't named, such as most elements' outer s, or in no orbital, as between the atoms. Most metals' empty p shells aren't projected on, so their neighbours' counts and shares take in part of that weight.", "The empty d shell of Ca is projected on for the shares, and not for the counts.", "The d shell of Ca is wide enough to take in part of the neighbours' states, so its weight at the Fermi level can be too high.", "These states are calculated without spin–orbit coupling, which would split Au 5d."], "structure": {"cell": {"a": 15.595, "b": 7.751, "c": 7.795}, "sites": [["Ca", "4a", 0, 0, 0], ["Ca", "16g", 0.1364, 0.1756, 0.3284], ["Au", "8d", 0.2072, 0, 0], ["Ge", "8f", 0, 0.1176, 0.618]], "relaxed_in": "r²SCAN", "starting_structure": "a calculated one from the Alexandria database"}, "values": {"filled_shells": {"Au 5d": {"electrons_per_atom": 9.9, "centre_eV": -4.74, "lower_mark_eV": -4.9, "upper_mark_eV": -4.4}, "Ge 4s": {"electrons_per_atom": 1.7, "centre_eV": -8.02, "lower_mark_eV": -9.4, "upper_mark_eV": -5.1}, "Ge 4p": {"electrons_per_atom": 4.0, "centre_eV": -1.73, "lower_mark_eV": -3.8, "upper_mark_eV": -0.5}}, "states_at_the_fermi_level_per_eV_per_atom": 0.49, "mean_states_per_eV_per_atom_in_ranges_from_the_fermi_level": {"−1.5 to 0 eV": 0.47, "−0.3 to 0 eV": 0.59, "0 to 0.3 eV": 0.59, "0 to 1.5 eV": 0.57}, "shares_at_the_fermi_level_percent": {"Ca 3d": 46, "Ge 4p": 15, "Ge 4s": 1, "Au 5d": 1, "the rest": 37}, "states_at_the_fermi_level_per_eV_per_atom_of_its_element": {"Ca 3d": 0.41, "Au 5d": 0.019, "Ge 4s": 0.024, "Ge 4p": 0.33}}, "ground_state": {"method": "r²SCAN", "program": "our DFT code", "energy_above_hull_meV_per_atom": 57, "magnetic_order": "none"}, "notes_on_the_results": {"notes": ["Within 1.5 eV of the Fermi level the density of states, per eV and atom and averaged over about 0.1 eV, is highest (0.74) at +1.15 eV. Within 1.5 eV of the Fermi level it is lowest (0.28) at −0.60 eV."]}, "run_times": {"this_property": ["Our DFT code, r²SCAN single point with density of states, 2 runs (18 atoms, 5×5×5 k-mesh, 900-point k-mesh for the density of states): 2.0 to 2.1 min each on 16 vCPUs (Intel Xeon).", "Of these, the runs added for the analysis of the shells (methods run: r²SCAN) used 33 vCPU-minutes.", "Of these, the runs added for the analysis of the Fermi level (methods run: r²SCAN) used 31 vCPU-minutes.", "A calculation may also rest on runs that weren't added for it."]}}